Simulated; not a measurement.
{"formula": "Ba3TeO6", "space_group": "R-3", "property": "band gap", "method": {"name": "HSE06, without phonons or spin–orbit coupling, but for the values that name the coupling", "program": "dft", "known_error": "In our tests on crystals other than halides to which it gave 4 to 6 eV, HSE06 missed 14 measured band gaps by 0.4 eV on average, nearly always too narrow, and 28 edges of absorption by as much, either way."}, "notes": ["The change that spin–orbit coupling makes to the gap is from HSE06 made self-consistent with it.", "Coordinates of k are in the reciprocal axes of the conventional cell."], "caution": "The crystal's structure or ground state is in some doubt; see the notes after the results.", "structure": {"cell": {"a": 10.361, "c": 12.096}, "sites": [["Ba", "18f", 0.0352, 0.2686, 0.211], ["Te", "3a", 0, 0, 0], ["Te", "3b", 0, 0, 0.5], ["O", "18f", 0.0237, 0.1635, 0.9062], ["O", "18f", 0.0223, 0.1671, 0.4102]], "relaxed_in": "r²SCAN", "starting_structure": "a calculated one from the Alexandria database"}, "values": {"band_gap_eV": 4.35, "gap_type": "indirect", "valence_top_at": "zone-boundary point k = (0.5, 0.5, 0)", "conduction_bottom_at": "Γ", "least_direct_gap_eV": 4.41, "least_direct_gap_at": "Γ", "band_gap_with_spin_orbit_eV": 4.35, "least_direct_gap_with_spin_orbit_eV": 4.41}, "ground_state": {"method": "r²SCAN", "program": "dft", "energy_above_hull_meV_per_atom": 82, "band_gap_eV": 3.31, "band_gap_with_spin_orbit_eV": 3.31, "magnetic_order": "none"}, "notes_on_the_results": {"notes": ["The remaining notes are on the crystal's structure and ground state.", "The crystal lies 82 meV per atom above another structure of this formula, one built by analogy with a form of Sr₃TeO₆, in space group P-1."]}, "run_times": {"this_property": ["HSE06 single point with band energies, 2 runs (20 atoms, 3×3×3 k-mesh): 20 s (bands at 1 k-point) and 45 s (bands at 3 k-points) on 16 vCPUs (Intel Xeon).", "HSE06+SOC single point with band energies (20 atoms, 3×3×3 k-mesh, bands at 1 k-point): 80 s on 32 vCPUs (AMD EPYC).", "Together these used 60 vCPU-minutes."]}}